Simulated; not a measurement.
{"material": "Pnma YF₃(010) on Im-3m Mo(110)", "what": "A dielectric film's permittivity, and the inverse capacitance of its ideal interface, calculated in r²SCAN+rVV10", "check_against_measurements": "The interface capacitance from this method failed its check against measurements, so it is only an ideal, abrupt interface's and shouldn't be taken for a real device's. On six measured capacitors it did worse than guessing, being about 60 m²/F too low for two of amorphous Al₂O₃, for which sapphire stood in, and from 7 too low to 9 too high for the others. The permittivities were far better than guessing, but also missed the bars that were set beforehand: the static one through a few crystals with soft modes, and the electronic one narrowly.", "cell": {"method": "Both lattices are from r²SCAN+rVV10 in VASP, and the electrode is strained to fit the film. This is the pair's smallest fit, whose faces needn't be those that would grow. The learned potential PET-MAD, with D3's dispersion, relaxed 32 placings and chose the endings and how the two lie. r²SCAN+rVV10 in our DFT code then relaxed the stack to 0.01 eV/Å, within any symmetry that it nearly had, and with the electrode's last 3 Å held where that potential left it. The DFT runs have no spin. It wasn't searched for unstable modes, and nothing tests whether the two would react.", "film": {"bulk_lattice_lengths_A": [6.37, 6.835, 4.34], "atoms": 64, "thickness_between_outer_atoms_A": 26.4, "plane_at_the_interface_before_relaxing": "2 F"}, "electrode": {"bulk_lattice_lengths_A": [3.149, 3.149, 3.149], "atoms": 20, "thickness_between_outer_atoms_A": 8.9, "plane_at_the_interface_before_relaxing": "4 Mo", "strain_in_the_plane": "+1.1% and −2.5%"}, "shortest_distance_across": "2.26 Å, from the electrode's Mo to the film's F"}, "definitions": "The permittivity is along the film's normal. For a film of thickness t, 1/C per area is t/(ε ε₀) plus this one interface's inverse capacitance, and a capacitor's other interface adds its own. t counts from where the film would begin if all its atoms had the density of its middle, and each Å by which that plane is moved into the film adds 11.29/ε m²/F. A negative value only means that the film acts thinner than t. The added oxide thickness is the same quantity in Å of SiO₂. The electrode's imperfect screening is included. A small part of that, the Fermi level's rise within its bands, was worked out from its levels outside the program. Here t counts from 1.72 Å above the electrode's highest atom. Our DFT code's own output counts t from the input's dielectric_boundary, midway between the two sides, and lacks that small part, so it prints another value.", "with_relaxed_ions": {"method": "r²SCAN+rVV10, on 6×4 k-points with 0.15 eV of Gaussian smearing. A charged sheet over the film draws in 3×10¹² electrons per cm², and the values come from a straight line through the potential's change in the film. The ions relax in its field, at 0 K, with the film free along its normal and in shear but clamped in its plane. Constant forces cancel those that the first relaxation left.", "program": "Our DFT code (PAW, 500 eV)", "known_error": "The permittivity was a median of 4% from measurements at room temperature, on 39 crystals, but four of the five measured above 30 came out 18 to 110% too high. The inverse capacitance failed its check, and in trials on about 40 stacks a thicker film, a tighter relaxation or an electrode's finer k-mesh moved it by up to 0.8 m²/F, but for one that then fell into another structure.", "errors_from_the_lines_bend_and_any_leak_alone": {"permittivity": 0.003, "inverse_capacitance_m2_per_F": 0.006}, "static_permittivity": 8.95, "inverse_interface_capacitance_m2_per_F": 0.2, "added_oxide_thickness_A": 0.1}, "with_frozen_ions": {"method": "r²SCAN+rVV10, on 6×4 k-points with 0.15 eV of Gaussian smearing. A charged sheet over the film draws in 3×10¹² electrons per cm², and the values come from a straight line through the potential's change in the film. The ions are frozen.", "program": "Our DFT code (PAW, 500 eV)", "known_error": "The permittivity was 5% too high on average, against 36 measured crystals. This inverse capacitance wasn't compared with measurements. A k-mesh twice as fine moved it by up to 0.3 m²/F on ten electrodes. VASP repeated it within 0.5 on five of the six stacks that had a value in both codes.", "errors_from_the_lines_bend_and_any_leak_alone": {"permittivity": 0.0002, "inverse_capacitance_m2_per_F": 0.006}, "electronic_permittivity": 2.59, "inverse_interface_capacitance_m2_per_F": -0.5, "added_oxide_thickness_A": -0.2}, "bulk_crystal": {"method": "The dielectric response of the film's bulk crystal in r²SCAN+rVV10, along the film's normal, at 0 K and in a fixed cell", "program": "our DFT code", "known_error": "Against measurements, the electronic value was 5% too high on average (41 crystals). The static one was a median of 5% off (43), but up to 60% too high where a mode is soft, and over three times too high in rutile.", "pressure_at_this_lattice_GPa": 0.1, "static_permittivity": 8.93, "electronic_permittivity": 2.59}, "structure": {"about": "As relaxed above. The first 64 atoms are the film's.", "cell_in_the_plane_A": [[4.34, 0.0], [0.0, 6.37]], "symbols": "F F Y Y F F F F F F Y Y F F F F F F Y Y F F F F F F Y Y F F F F F F Y Y F F F F F F Y Y F F F F F F Y Y F F F F F F Y Y F F F F Mo Mo Mo Mo Mo Mo Mo Mo Mo Mo Mo Mo Mo Mo Mo Mo Mo Mo Mo Mo", "positions_A": "2.68 4.31 43.53; 3.64 1.13 43.53; 3.89 5.68 42.28; 2.42 2.50 42.28; 0.35 3.44 42.32; 1.62 0.25 42.32; 3.69 1.17 40.96; 2.63 4.35 40.96; 0.43 5.44 40.15; 1.55 2.26 40.15; 0.19 0.94 38.85; 1.79 4.13 38.85; 3.87 3.16 38.84; 2.45 6.34 38.84; 1.57 2.24 37.57; 0.41 5.42 37.57; 2.58 4.35 36.70; 3.74 1.17 36.70; 3.97 5.65 35.43; 2.35 2.46 35.43; 0.27 3.43 35.43; 1.70 0.25 35.43; 3.73 1.17 34.15; 2.58 4.35 34.15; 0.41 5.42 33.29; 1.56 2.24 33.29; 0.18 0.94 32.01; 1.80 4.13 32.01; 3.87 3.16 32.01; 2.44 6.34 32.01; 1.56 2.24 30.73; 0.41 5.42 30.73; 2.58 4.35 29.87; 3.73 1.17 29.87; 3.97 5.65 28.59; 2.35 2.46 28.59; 0.27 3.44 28.59; 1.70 0.25 28.59; 3.73 1.17 27.31; 2.58 4.35 27.32; 0.41 5.43 26.45; 1.56 2.24 26.45; 0.17 0.95 25.17; 1.79 4.13 25.17; 3.87 3.16 25.17; 2.44 6.34 25.17; 1.56 2.24 23.90; 0.41 5.43 23.90; 2.58 4.36 23.03; 3.73 1.17 23.03; 3.96 5.65 21.76; 2.34 2.47 21.76; 0.27 3.44 21.76; 1.70 0.25 21.76; 3.72 1.17 20.47; 2.58 4.35 20.47; 0.43 5.43 19.62; 1.54 2.24 19.62; 0.17 0.94 18.33; 1.79 4.12 18.33; 3.83 3.17 18.33; 2.47 6.35 18.33; 1.49 2.25 17.10; 0.47 5.43 17.11; 0.97 5.46 6.00; 0.98 0.68 8.16; 0.98 5.45 10.41; 0.97 0.67 12.64; 1.00 5.44 14.91; 3.14 0.68 6.00; 3.15 2.27 8.16; 3.15 0.68 10.40; 3.14 2.27 12.66; 3.15 0.68 14.73; 0.97 2.27 6.00; 0.98 3.86 8.16; 0.97 2.27 10.41; 0.98 3.86 12.64; 0.96 2.26 14.91; 3.14 3.86 6.00; 3.15 5.45 8.16; 3.14 3.86 10.40; 3.15 5.45 12.66; 3.14 3.87 14.73"}, "run_times": ["structure search with the learned potential PET-MAD and D3 (84 atoms): 138 s on 16 vCPUs (Intel Xeon).", "r²SCAN+rVV10 relaxation of the stack in our DFT code (84 atoms): 293 s on 16 vCPUs (AMD EPYC).", "r²SCAN+rVV10 gating of the stack with frozen ions in our DFT code (84 atoms): 444 s on 16 vCPUs (AMD EPYC).", "r²SCAN+rVV10 gating of the stack with relaxed ions in our DFT code (84 atoms): 859 s on 32 vCPUs (AMD EPYC).", "r²SCAN+rVV10 dielectric response of the bulk crystal in our DFT code (16 atoms): 50 s on 16 vCPUs (AMD EPYC)."]}